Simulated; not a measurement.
{"material": "amorphous SiO₂/largely crystalline HfO₂ with an oxide layer of Sn, at 10.9×10¹⁴ cations/cm²", "family": "thinner and thicker dipole layers between amorphous silica and largely crystalline hafnia", "design": {"dopant": "Sn", "codopant": null, "share": 50, "cations": 12}, "added_cations_1e14_per_cm2": {"Sn": 10.88}, "method": "Learned potentials made this structure. NEP89 quenched the two films, and PET-MAD relaxed them, and then, with every mass set to 25 u, melted the middle of the stack at 5000 K, held it at 3200 K for 4.5 ps, cooled it to 1400 K in 9 ps and then to 100 K, and relaxed it. r²SCAN at 500 eV (PAW, Γ point, dipole correction) then relaxed it for up to 12 steps, towards 0.12 eV/Å. Atoms tagged 0 stayed where the potentials put them, and those tagged 2 moved as one body. The undoped stacks' and crystalline oxides' values were calculated beforehand in the DFT code, with the same PAW files. A threshold shift is the vacuum step of a blank, which is the same stack with a layer of HfO₂, less this stack's. The blank's layer has as many cations as this one. What HSE06 adds to the blank is taken from a blank with eight. No cell was tested for whether bonds still join the silica to the hafnia.", "check_against_measurements": "At this dose the method failed its check. With La, Al and Y, mean shifts from the blank were 0.37 V off, where predicting no shift gives 0.29, though the three came out in the measured order. From the stack with no layer, which wasn't the check's zero, they were 0.20 V off. The measured values were interpolated or scaled from other doses, and the other elements and quantities are unchecked at this one. No measured shift was compared for Sn.", "limits": "There is no silicon channel, gate metal or fixed charge, and the layer was put at the interface by hand. The potentials have no explicit long-range electrostatics. PET-MAD's energies favour large dipoles more than r²SCAN's do, so it probably exaggerates differences between layers. The slab's free faces can set its gap. The melt's height is fixed by an assumed volume for each oxide, which the added thickness mostly repeats.", "note": "This is one small glass. Its step scatters from glass to glass by 0.6 to 1.2 V, depending on the layer, so only the mean of many is a prediction. A state's shares are as the DFT code divides it among the atoms, and another division would give other shares.", "zero_of_the_shifts": "The blank only adds HfO₂ to HfO₂, which should shift nothing, yet its vacuum step lies 0.41 ± 0.05 V from that of the stack with no layer, for an unknown cause. So the zero of these shifts is unsure by about that much, and those from the blank were mostly more negative than the measured ones.", "threshold_shift_of_all_cells_V": {"mean": 0.073, "standard_error": 0.07, "cells": 122, "mean_from_the_stack_with_no_layer": 0.473}, "r2SCAN": {"vacuum_step_hafnia_less_silica_eV": -2.234, "slab_gap_eV": 1.542, "highest_filled_state_shares": {"O": 0.96, "Si": 0.04, "Hf": 0.0, "Sn": 0.0}, "lowest_empty_state_shares": {"O": 0.58, "Si": 0.02, "Hf": 0.02, "Sn": 0.38}, "threshold_shift_V": 0.578, "largest_force_left_eV_per_angstrom": 0.851, "dopants": {"Sn": {"effective_coordination_number": 5.22, "oxygen_bond_angstrom": 2.051, "share_of_its_oxygens_on_Si": 0.47, "share_of_its_oxygens_on_Hf": 0.26}}, "Si_O_Si_bridges": 39, "oxygens_on_one_Si": 18, "O_O_bonds": 0}, "structure_from_the_learned_potentials": {"cell_angstrom": [10.5, 10.5, 30.0], "elements": "O Si O O Si O O O O O O O Si Si O O Si Si O O Si O O O O O O Si Si O Si Si O Si Si Si O Si O O O Si Si O O O O O Si Si O O Si Si O O O O O O Si O O O O Si O O O O Si O O O O Hf O O Hf O O O O O O O Hf O O O O O O Hf O O O O Hf O O O Hf Hf O O Hf Hf O O O O O O O O Hf O Hf O Hf Hf O Hf O Hf O Hf O Hf Hf O Hf O O Hf O Hf Hf O O Hf O Hf Sn O O O O O Sn O O O O Sn O O O O O Sn O Sn O Sn O Sn Sn O O O Sn Sn O Sn O O Sn O", "tags": "111010100010011100000100100111111011000101011111000100100001010010110010122222112211112221212122112212111122211111121222122221212111212122211211111111111111111111111111111111111111", "positions_angstrom": [[6.507, 4.409, 10.849], [2.578, 9.708, 11.607], [10.323, 1.817, 10.504], [10.174, 3.996, 5.008], [5.582, 3.051, 10.96], [6.128, 1.006, 5.486], [5.846, 1.718, 10.051], [4.032, 7.667, 8.109], [0.287, 7.834, 7.324], [8.171, 8.088, 7.673], [0.857, 3.692, 12.009], [9.475, 1.37, 5.399], [5.433, 10.312, 6.38], [3.023, 4.023, 9.32], [9.807, 8.509, 9.657], [8.895, 10.298, 11.28], [9.619, 8.668, 8.073], [2.504, 10.096, 6.642], [2.319, 4.42, 5.386], [2.261, 8.677, 5.839], [0.765, 8.012, 5.779], [6.907, 6.854, 9.756], [1.303, 0.606, 6.268], [10.314, 9.224, 5.168], [9.868, 8.238, 12.359], [5.412, 8.695, 6.062], [7.575, 3.194, 5.31], [3.164, 6.568, 14.686], [2.703, 1.16, 13.953], [4.191, 3.549, 10.332], [3.994, 0.553, 16.397], [8.828, 1.303, 10.696], [10.153, 4.237, 9.641], [4.936, 7.294, 6.805], [6.252, 6.033, 10.995], [0.624, 3.214, 10.456], [6.409, 2.52, 7.612], [6.594, 1.3, 8.673], [6.242, 6.45, 7.252], [1.878, 2.865, 9.46], [8.523, 5.543, 8.232], [10.093, 9.218, 11.078], [10.264, 0.127, 6.052], [8.112, 1.214, 9.238], [2.298, 5.213, 10.121], [2.868, 0.564, 12.462], [4.708, 6.383, 11.156], [3.966, 0.471, 14.757], [9.132, 2.937, 5.716], [0.816, 5.0, 5.64], [6.099, 10.469, 7.863], [2.056, 7.704, 9.8], [6.217, 2.586, 5.987], [9.75, 4.507, 8.105], [1.271, 2.313, 19.31], [9.269, 3.171, 7.32], [0.504, 5.069, 7.238], [4.152, 6.164, 5.928], [0.719, 6.55, 5.076], [3.71, 9.524, 10.407], [3.755, 4.588, 6.159], [2.634, 8.342, 12.475], [2.544, 9.824, 8.234], [3.454, 4.271, 7.723], [1.043, 9.909, 11.084], [7.463, 6.754, 8.245], [6.737, 9.262, 19.097], [8.118, 2.213, 11.847], [3.888, 0.28, 6.239], [4.923, 3.544, 5.66], [3.149, 8.639, 9.117], [9.679, 10.195, 7.516], [1.502, 0.324, 20.801], [2.859, 2.222, 22.972], [0.133, 2.213, 23.167], [4.263, 7.463, 23.462], [2.891, 0.464, 24.923], [8.143, 0.465, 24.924], [0.139, 3.959, 19.794], [0.178, 7.173, 17.393], [0.127, 5.71, 23.171], [8.137, 3.964, 24.938], [1.496, 3.921, 21.26], [6.742, 3.902, 20.959], [3.328, 5.072, 15.411], [9.394, 2.463, 15.984], [9.51, 3.96, 23.463], [2.887, 3.962, 24.933], [0.452, 0.458, 24.982], [4.17, 2.187, 19.437], [2.85, 5.707, 22.975], [3.998, 3.948, 21.286], [8.1, 5.708, 22.977], [7.913, 5.734, 20.865], [8.11, 2.224, 22.977], [0.134, 9.208, 23.164], [6.759, 7.521, 21.008], [1.306, 5.563, 19.343], [1.601, 2.212, 24.555], [8.14, 7.461, 24.928], [1.466, 7.431, 21.115], [5.698, 7.468, 24.992], [5.281, 7.48, 19.613], [0.05, 0.544, 19.392], [4.536, 7.252, 14.236], [9.259, 3.886, 21.324], [4.263, 3.964, 23.462], [6.852, 2.216, 24.559], [5.38, 9.212, 23.171], [1.565, 8.72, 18.974], [9.264, 0.556, 21.232], [5.507, 7.528, 17.467], [6.592, 5.733, 19.252], [6.732, 0.515, 20.932], [9.504, 9.188, 19.462], [0.448, 7.461, 24.987], [5.24, 3.967, 19.578], [5.703, 0.464, 24.985], [9.515, 7.459, 23.46], [5.696, 3.964, 24.991], [8.006, 9.225, 20.808], [4.269, 0.466, 23.459], [2.888, 7.461, 24.93], [6.847, 5.713, 24.563], [5.384, 2.217, 23.17], [7.925, 2.202, 20.792], [5.376, 5.716, 23.176], [2.656, 9.125, 20.796], [2.857, 9.211, 22.974], [2.654, 5.689, 20.878], [0.09, 7.332, 19.581], [0.374, 0.103, 17.446], [1.6, 9.208, 24.555], [6.977, 8.731, 14.819], [8.109, 9.211, 22.975], [2.667, 2.161, 20.844], [0.446, 3.96, 24.989], [9.52, 0.46, 23.457], [6.85, 9.213, 24.557], [4.003, 0.455, 21.29], [9.246, 7.434, 21.304], [1.596, 5.708, 24.559], [4.001, 7.452, 21.313], [5.293, 0.442, 19.517], [8.916, 8.731, 13.991], [10.296, 9.161, 15.366], [8.106, 0.267, 16.888], [6.186, 5.248, 15.273], [2.219, 7.507, 15.555], [1.217, 1.036, 14.585], [9.586, 6.021, 16.143], [5.381, 0.117, 17.214], [8.66, 6.736, 14.474], [8.558, 0.366, 14.071], [2.418, 5.904, 13.267], [6.888, 9.11, 17.012], [6.696, 2.226, 18.883], [7.033, 6.599, 12.316], [0.345, 4.804, 15.192], [5.452, 4.177, 17.482], [2.888, 10.06, 16.943], [7.814, 2.376, 17.164], [8.032, 7.31, 17.022], [1.399, 8.772, 16.889], [3.006, 2.818, 14.003], [6.657, 5.812, 17.214], [6.495, 2.458, 15.323], [4.689, 3.633, 15.671], [7.176, 1.798, 13.512], [4.188, 9.222, 19.453], [5.582, 2.562, 12.561], [3.793, 2.156, 16.651], [1.525, 4.165, 13.791], [2.788, 6.682, 11.344], [4.105, 5.732, 19.434], [6.455, 6.85, 14.138], [9.248, 2.255, 19.155], [8.309, 4.6, 17.029], [10.033, 0.65, 15.678], [9.319, 5.637, 19.449]]}, "structure_after_r2SCAN": {"cell_angstrom": [10.5, 10.5, 30.0], "elements": "O Si O O Si O O O O O O O Si Si O O Si Si O O Si O O O O O O Si Si O Si Si O Si Si Si O Si O O O Si Si O O O O O Si Si O O Si Si O O O O O O Si O O O O Si O O O O Si O O O O Hf O O Hf O O O O O O O Hf O O O O O O Hf O O O O Hf O O O Hf Hf O O Hf Hf O O O O O O O O Hf O Hf O Hf Hf O Hf O Hf O Hf O Hf Hf O Hf O O Hf O Hf Hf O O Hf O Hf Sn O O O O O Sn O O O O Sn O O O O O Sn O Sn O Sn O Sn Sn O O O Sn Sn O Sn O O Sn O", "tags": "111010100010011100000100100111111011000101011111000100100001010010110010122222112211112221212122112212111122211111121222122221212111212122211211111111111111111111111111111111111111", "positions_angstrom": [[6.542, 4.407, 10.878], [2.558, 9.538, 11.501], [10.351, 1.656, 10.351], [10.174, 3.996, 5.008], [5.608, 3.032, 10.984], [6.128, 1.006, 5.486], [5.86, 1.716, 10.058], [4.032, 7.667, 8.109], [0.287, 7.834, 7.324], [8.171, 8.088, 7.673], [0.875, 3.411, 11.921], [9.475, 1.37, 5.399], [5.433, 10.312, 6.38], [3.046, 3.94, 9.292], [9.813, 8.332, 9.609], [8.915, 10.138, 11.163], [9.619, 8.668, 8.073], [2.504, 10.096, 6.642], [2.319, 4.42, 5.386], [2.261, 8.677, 5.839], [0.765, 8.012, 5.779], [6.836, 6.871, 9.721], [1.303, 0.606, 6.268], [10.314, 9.224, 5.168], [9.85, 7.923, 12.17], [5.412, 8.695, 6.062], [7.575, 3.194, 5.31], [2.935, 6.226, 14.54], [2.492, 0.828, 13.742], [4.215, 3.539, 10.35], [3.641, 0.064, 16.166], [8.868, 1.164, 10.649], [10.174, 4.148, 9.62], [4.936, 7.294, 6.805], [6.231, 6.019, 10.933], [0.642, 3.054, 10.343], [6.409, 2.52, 7.612], [6.594, 1.3, 8.673], [6.242, 6.45, 7.252], [1.931, 2.754, 9.383], [8.523, 5.543, 8.232], [10.079, 9.032, 11.013], [10.264, 0.127, 6.052], [8.099, 1.162, 9.225], [2.258, 5.105, 10.076], [2.821, 0.458, 12.226], [4.682, 6.249, 11.258], [3.61, -0.051, 14.543], [9.132, 2.937, 5.716], [0.816, 5.0, 5.64], [6.099, 10.469, 7.863], [2.033, 7.62, 9.737], [6.217, 2.586, 5.987], [9.75, 4.507, 8.105], [0.883, 1.673, 18.93], [9.269, 3.171, 7.32], [0.504, 5.069, 7.238], [4.152, 6.164, 5.928], [0.719, 6.55, 5.076], [3.736, 9.372, 10.365], [3.755, 4.588, 6.159], [2.624, 8.204, 12.416], [2.544, 9.824, 8.234], [3.454, 4.271, 7.723], [1.012, 9.735, 11.045], [7.463, 6.754, 8.245], [6.355, 8.666, 18.723], [8.236, 2.041, 11.876], [3.888, 0.28, 6.239], [4.923, 3.544, 5.66], [3.114, 8.587, 9.064], [9.679, 10.195, 7.516], [1.167, -0.233, 20.514], [2.534, 1.611, 22.538], [-0.192, 1.602, 22.732], [3.938, 6.852, 23.028], [2.566, -0.146, 24.489], [7.818, -0.146, 24.489], [-0.192, 3.371, 19.329], [-0.121, 6.724, 17.068], [-0.198, 5.099, 22.737], [7.812, 3.353, 24.503], [1.16, 3.339, 20.803], [6.41, 3.297, 20.569], [3.033, 4.651, 15.12], [8.73, 1.898, 15.151], [9.185, 3.349, 23.028], [2.562, 3.351, 24.498], [0.127, -0.152, 24.547], [3.799, 1.582, 19.055], [2.525, 5.097, 22.541], [3.66, 3.358, 20.868], [7.775, 5.097, 22.542], [7.582, 5.126, 20.445], [7.785, 1.613, 22.542], [-0.191, 8.597, 22.729], [6.424, 6.918, 20.599], [0.956, 4.991, 18.904], [1.276, 1.602, 24.12], [7.815, 6.85, 24.493], [1.156, 6.862, 20.632], [5.373, 6.857, 24.558], [4.932, 6.871, 19.208], [-0.229, -0.153, 19.008], [4.315, 6.91, 14.164], [8.942, 3.264, 20.861], [3.938, 3.353, 23.027], [6.527, 1.605, 24.125], [5.054, 8.602, 22.736], [1.01, 8.492, 18.659], [8.954, -0.011, 20.755], [5.221, 6.943, 17.072], [6.247, 5.117, 18.881], [6.404, -0.078, 20.527], [9.046, 8.584, 19.009], [0.123, 6.85, 24.553], [4.898, 3.351, 19.187], [5.378, -0.147, 24.55], [9.19, 6.848, 23.025], [5.371, 3.353, 24.556], [7.628, 8.633, 20.399], [3.944, -0.145, 23.024], [2.563, 6.85, 24.495], [6.522, 5.102, 24.128], [5.059, 1.606, 22.735], [7.589, 1.61, 20.341], [5.051, 5.105, 22.742], [2.326, 8.573, 20.408], [2.532, 8.601, 22.54], [2.316, 5.097, 20.441], [-0.276, 6.776, 19.185], [-0.039, -0.25, 16.963], [1.275, 8.598, 24.12], [6.756, 8.191, 14.654], [7.784, 8.6, 22.54], [2.3, 1.57, 20.437], [0.121, 3.349, 24.554], [9.195, -0.15, 23.022], [6.525, 8.602, 24.122], [3.676, -0.165, 20.872], [8.918, 6.836, 20.881], [1.271, 5.097, 24.124], [3.667, 6.849, 20.9], [4.933, -0.156, 19.125], [8.617, 8.128, 13.647], [10.07, 8.659, 14.975], [7.771, -0.242, 16.542], [5.917, 4.67, 14.884], [1.99, 7.099, 15.441], [0.945, 0.748, 14.228], [9.295, 5.47, 15.918], [5.034, -0.449, 16.916], [8.454, 6.164, 14.226], [8.272, -0.282, 13.718], [2.169, 5.71, 13.104], [6.593, 8.562, 16.68], [6.305, 1.656, 18.52], [6.983, 6.756, 12.221], [0.1, 4.242, 15.059], [5.064, 3.679, 17.118], [2.508, 9.625, 16.755], [7.504, 1.798, 16.832], [7.748, 6.687, 16.766], [0.985, 8.399, 16.532], [2.905, 2.458, 13.88], [6.356, 5.211, 16.859], [6.109, 1.894, 15.215], [4.365, 3.071, 15.321], [7.283, 1.602, 13.533], [3.811, 8.596, 19.037], [5.686, 2.539, 12.573], [3.451, 1.658, 16.405], [1.445, 3.895, 13.699], [2.739, 6.565, 11.266], [3.756, 5.14, 19.019], [6.164, 6.382, 13.945], [8.853, 1.694, 18.589], [7.999, 3.955, 16.688], [9.713, 0.163, 15.131], [8.976, 5.068, 19.014]]}, "run_times": ["melt and quench of 2 cells with the learned potential PET-MAD, 64 runs (180 atoms): 2,368 to 6,278 s each on 4 vCPUs (AMD EPYC, Intel Xeon).", "r²SCAN relaxation, 126 runs (180 atoms): 95 to 953 s each on 16 vCPUs (AMD EPYC, Intel Xeon).", "HSE06 single point, 4 runs (180 atoms): 495 to 912 s each on 16 vCPUs (AMD EPYC, Intel Xeon)."]}